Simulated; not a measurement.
{"formula": "CaSc2O4", "space_group": "Fd-3m", "property": "point defect", "of": {"defect": "O vacancy"}, "method": {"name": "r²SCAN supercell at one k-point, searched from several starting structures in PBEsol, corrected for its size, and set against HSE06's band edges", "program": "VASP 6.6.1, with our DFT code for the band edges and the permittivity, and pydefect 0.10.1 for the correction", "known_error": "Seven anion vacancies' levels were 0.6 eV from measured ones on average; formation energies were 0.5 eV off for Schottky and Frenkel pairs, nearly all in halides, and a like calculation of neutral oxygen vacancies was 0.8 eV off."}, "notes": ["Charges from +2 to 0 were calculated, in a supercell of 84 atoms whose images lie 11.1 Å apart. There, at one mean-value k-point, away from Γ, VASP relaxed six defect structures with PBEsol, and then, with r²SCAN, the best at each charge that the defect held. A relaxation stops, often at its first step in the second functional, once it is predicted to gain under 4 meV more in the first or 8 meV in the second, and that gain is counted. One that runs out of steps may have up to 50 meV left. The size correction (after Kumagai and Oba) uses a static permittivity of 16.3.", "The remaining notes are on the crystal's structure and ground state.", "The gap in r²SCAN is typically 20 to 30% too narrow, by our tests."], "caution": "Some of these results are doubtful; see the notes after them.", "structure": {"origin_choice": 2, "cell": {"a": 9.068}, "sites": [["Ca", "8a", 0.125, 0.125, 0.125], ["Sc", "16d", 0.5, 0.5, 0.5], ["O", "32e", 0.2662, 0.2662, 0.2662]], "relaxed_in": "r²SCAN", "starting_structure": "a calculated one from the Open Quantum Materials Database"}, "values": {"host_band_gap_eV": 5.57, "stable_charges": [2, 1, 0], "further_charges_may_be_stable": true, "transition_levels": [{"charges": "+2/+1", "above_valence_band_eV": 2.95, "below_conduction_band_eV": 2.62}, {"charges": "+1/0", "above_valence_band_eV": 4.14, "below_conduction_band_eV": 1.43}], "formation_energy_with_fermi_level_at_valence_band_top_eV": {"+2": -6.58, "+1": -3.64, "0": 0.51}, "formation_energy_with_fermi_level_in_mid_gap_eV": -1.01, "growth_for_these_energies": {"favours_the_defect": "most", "chemical_potentials_from_elements_at_0_K_eV": {"O": -6.43}, "in_equilibrium_with": ["the phases into which the crystal would decompose, in its place", "elemental Sc", "solid Sc₂O₃ from the Materials Project"]}, "opposite_growth": {"chemical_potentials_from_elements_at_0_K_eV": {"O": -1.1}, "in_equilibrium_with": ["the phases into which the crystal would decompose, in its place", "O₂ gas at 1000 K and 1 bar"], "adds_to_formation_energy_eV": 5.33}, "unpaired_electrons": {"+2": 0, "+1": 1, "0": 0}, "capture_of_a_carrier": {"charge_before": 1, "captures": "hole", "zero_phonon_line_eV": 2.95, "relaxation_energy_eV": 0.91, "mean_phonon_energy_meV": 59, "huang_rhys_factor": 15.3, "classical_barrier_to_nonradiative_capture_eV": 1.14, "emission_peak_if_radiative_eV": 2.04, "emission_width_at_300_K_eV": 0.6}}, "ground_state": {"method": "r²SCAN", "program": "our DFT code", "energy_above_hull_meV_per_atom": 25, "magnetic_order": "none"}, "notes_on_the_results": {"notes": ["Aligned by the mean electrostatic potential, HSE06's valence-band top lies 0.70 eV below r²SCAN's, and its conduction-band bottom 0.55 eV above r²SCAN's, whose gap is 4.32 eV with the supercell's settings. Unless it is said below, a deep level stays put while those edges move, so its depth changes by that edge's shift.", "At a charge of +2, its 3 nearest Sc (at first 2.13 Å away) move about 0.25 Å outwards, and its nearest Ca (at first 2.22 Å away) moves about 0.05 Å outwards. At a charge of +1, with one unpaired electron and 65% of the atoms' spin on three Sc and one Ca, its 3 nearest Sc (at first 2.13 Å away) move about 0.15 Å outwards, and its nearest Ca (at first 2.22 Å away) moves by under 0.05 Å on average. At a charge of 0, its 3 nearest Sc (at first 2.13 Å away) move about 0.05 Å outwards, and its nearest Ca (at first 2.22 Å away) moves about 0.05 Å inwards.", "These energies put the crystal 8 meV per atom above its competing phases of other formulas, which is within the functional's error, so it is taken as level with them, which narrows the chemical potentials' range or fixes them.", "At a charge of +1 the defect can capture a hole from the valence-band top, which frees 2.95 eV. The atoms then move, by 1.6 amu^½ Å in mass-weighted distance, and give 0.91 eV to phonons, so the emission peaks at 2.04 eV. Of that relaxation, 0.36 eV is the correction for the cell's size, mostly for the ions' polarisation beyond it. The motion and its forces are only those within the cell. By the forces that set off that motion, the phonons' mean energy is 59 meV, and so the Huang–Rhys factor is 15. That makes the band 0.55 eV wide at half its height in the cold, and 0.60 eV at 300 K. The two states' parabolas cross 1.1 eV up, which is the classical barrier to capture without light. Any error in HSE06's gap passes into these energies. Stiff modes rule the phonons' mean energy, so the Huang–Rhys factor is a lower bound. The hole is taken from its band's edge, though by this method it first traps itself in this crystal, by 0.47 eV, which would lower the zero-phonon line by as much. In our tests in GaN, this method's emission peaks were 0.15 to 0.9 eV too low.", "No run was made at a negative charge, since the search stops where PBEsol shows no level of the defect's own for more electrons, so such a state isn't ruled out.", "O₂ is taken as no richer than at 1000 K and 1 bar, and all else is at 0 K. With the Fermi level less than 3.64 eV above the valence-band top its energy is below zero, so it would form until it had pushed the Fermi level back.", "HSE06 often makes so wide a gap too narrow, by a few tenths of an eV or, in the widest, by over 2 eV, so levels may lie further from one edge or both than is given, and one just inside the true gap may be missed. The edges' error also passes into the formation energies of charged states, and of those with a shallow or localised carrier.", "The remaining notes are on the crystal's structure and ground state.", "The crystal lies 25 meV per atom above another structure of this formula, a measured one (COD 1528585) in space group Pnma."]}, "run_times": {"this_property": ["Our DFT code, r²SCAN single point (14 atoms, 4×4×4 k-mesh): 6 s on 4 vCPUs (Intel Xeon).", "Our DFT code, HSE06 single point with band energies (14 atoms, 3×3×3 k-mesh, bands at 1 k-point): 11 s on 16 vCPUs (Intel Xeon).", "Our DFT code, r²SCAN single point with band energies (14 atoms, 5×5×5 k-mesh, bands at 4 k-points): 6 s on 4 vCPUs (Intel Xeon).", "Our DFT code, r²SCAN DFPT Γ-point phonons, permittivity and Born charges with their ground state (14 atoms, 4×4×4 k-mesh, further k-points of its own for the field's response): 21 s on 16 vCPUs (AMD EPYC).", "pydefect, finite-size charge corrections, 8 runs: 2 to 4 s each on 4 vCPUs, summing to 19 s.", "Its runs, timed or not, include those on the perfect crystal, and any on an element, but not those behind its hull of competing phases."]}}